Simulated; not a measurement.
{"material": "amorphous Ba₀.₆Ta₀.₄O₁.₆ on monolayer MoSe₂", "family": "amorphous insulators on monolayer channels", "design": {"channel": "MoSe2", "host": "Ba", "guest": "Ta", "share": 0.4, "nitrogen": 0}, "what": "one periodic stack of amorphous Ba₀.₆Ta₀.₄O₁.₆ and monolayer MoSe₂, with two interfaces", "formula": "Ba27Mo12Ta18H8O76Se24", "method": "A stack is periodic, with one perfect trigonal prismatic sheet of 12 formula units between the two faces of a film of the insulator. The film was melted and quenched alone by the learned potential PET-MAD, with every mass set to 25 u, and four hydrogens on each face, which extra anions balance (two H₂O in an oxide). Restraints kept it within 21 Å, the anions apart, and each hydrogen on an anion near its face. That potential, with D3's dispersion, laid the sheet on the film and set the stack's height. Then r²SCAN+rVV10 relaxed its atoms for up to about eight steps at Γ, and r²SCAN at one other k-point lined up the sheet and the film's middle by the potentials at their atoms. The insulator's edges are medians over 6 cells of the glass alone, which PET-MAD quenched and r²SCAN relaxed. They are from PBE0 with 1/ε∞ of exact exchange, in one snapshot of PET-MAD's zero-point and 300 K vibrations. The sheet is cut from the 2H crystal, as r²SCAN+rVV10 relaxes that. Its edges are the free sheet's in HSE06, each moved as spin–orbit coupling moves r²SCAN's. The code is our DFT code, but for the crystal, the spin–orbit shifts and the glass's ε∞, which are VASP's.", "check_against_measurements": {"summary": "This method failed its check, against 20 barriers for holes by photoemission on MoS₂ and WS₂ of one or more layers. A change of insulator was 1.31 eV off (root mean square), where 0.5 was allowed and predicting no change gives 1.28. The values were 1.0 eV off, and the worst, one each of TiO₂ and ZnO, 2.5 eV. Three changes of channel on silica were 0.95 eV off, against 0.57. Six conduction edges by internal photoemission were from 0.4 eV too low to 1.4 eV too high. These figures are from before hydrogen was tethered to the anions in the melt. The channel's gap, which the barrier for electrons subtracts, is unchecked, as are the density, the permittivity and the bonds.", "properties": {}}, "caveats": ["The barriers rest on the dipoles of the film's faces, which the potential and the assumed amount of hydrogen set, and the standard errors leave that out. The potential feels no long-range field, and nothing keeps a film unpolarised. So a stack's barriers are for the film's middle, between faces whose own can differ by 2 eV. An insulator that is grown on a sheet may meet it quite differently, and its screening of the sheet's gap isn't included.", "A stack has a gap if r²SCAN gives it over 0.3 eV at its one k-point. The others are averaged in, and the mean is unsound if they are the majority.", "By our own rule, a cell is partly crystallised if its cations' strongest Bragg peak is over half a perfect crystal's. Glassy ones have 0.15 to 0.4 of it, and some lie between.", "The hybrid's gaps of these glasses can miss those of real films by about 2 eV either way. Silica's is 9.9 eV against a measured 8.9 (Afanas'ev and Stesmans, 2000).", "The quick quench leaves defects in some films, such as molecules of water, or silicon with under four anions."], "this_stack": {"electron_barrier_ev": 3.774, "hole_barrier_ev": 0.336, "r2scan_gap_at_one_k_point_ev": 0.808}, "mean_of_all_stacks": {"electron_barrier_ev": 3.203, "hole_barrier_ev": 0.907, "percent_with_a_gap": 100.0}, "partly_crystallised": false, "strongest_bragg_peak_of_the_cations": 0.232, "closest_pair_across_without_hydrogen": {"atoms": "Se–O", "angstrom": 3.16}, "hydrogens_on_no_anion": 0, "oxygens_with_two_or_more_hydrogens": 0, "quench_ps": 15.3, "structure_from_learned_potential": {"lattice_angstrom": [[11.46, 0.0, 0.0], [-5.73, 9.924, 0.0], [0.0, 0.0, 28.706]], "sites_fractional": [["Mo", 0.1608, 0.671, 0.0604], ["Se", 0.8269, 0.3381, 0.0019], ["Se", 0.8258, 0.3367, 0.1169], ["Mo", 0.3246, 0.002, 0.0596], ["Se", 0.9936, 0.6728, 0.0037], ["Se", 0.9928, 0.6704, 0.1177], ["Mo", 0.1599, 0.1708, 0.0605], ["Se", 0.8268, 0.8376, 0.0025], ["Se", 0.8261, 0.8377, 0.118], ["Mo", 0.3262, 0.5032, 0.0599], ["Se", 0.9934, 0.1702, 0.0025], ["Se", 0.9929, 0.1708, 0.118], ["Mo", 0.4896, 0.8344, 0.06], ["Se", 0.1596, 0.5037, 0.0024], ["Se", 0.1594, 0.5034, 0.1177], ["Mo", 0.4921, 0.3394, 0.0591], ["Se", 0.1591, 0.0042, 0.0029], ["Se", 0.1606, 0.0043, 0.1182], ["Mo", 0.6596, 0.6712, 0.06], ["Se", 0.3243, 0.3363, 0.0022], ["Se", 0.3269, 0.338, 0.1178], ["Mo", 0.8282, 0.004, 0.0601], ["Se", 0.4926, 0.6696, 0.0022], ["Se", 0.4922, 0.6701, 0.1176], ["Mo", 0.66, 0.172, 0.0592], ["Se", 0.3257, 0.8361, 0.0019], ["Se", 0.326, 0.8375, 0.118], ["Mo", 0.8257, 0.5039, 0.0599], ["Se", 0.4917, 0.1708, 0.0021], ["Se", 0.4924, 0.1723, 0.1148], ["Mo", 0.9931, 0.8389, 0.0607], ["Se", 0.6601, 0.5054, 0.0018], ["Se", 0.6594, 0.5045, 0.1172], ["Mo", 0.9931, 0.337, 0.0599], ["Se", 0.6585, 0.0022, 0.0035], ["Se", 0.6583, 0.0035, 0.1166], ["O", 0.8677, 0.4235, 0.8144], ["O", 0.9379, 0.7297, 0.7332], ["O", 0.5058, 0.7587, 0.876], ["O", 0.4224, 0.0389, 0.3671], ["O", 0.5882, 0.0579, 0.3003], ["O", 0.3058, 0.2574, 0.2531], ["O", 0.6309, 0.2107, 0.5129], ["Ba", 0.0712, 0.3693, 0.8025], ["Ba", 0.3321, 0.1884, 0.8484], ["O", 0.4055, 0.3999, 0.8944], ["Ta", 0.2198, 0.4206, 0.4067], ["O", 0.0411, 0.2623, 0.2823], ["O", 0.1012, 0.5368, 0.7307], ["O", 0.1884, 0.4387, 0.4757], ["Ta", 0.3733, 0.8752, 0.6439], ["O", 0.5779, 0.3485, 0.8031], ["Ba", 0.9781, 0.5467, 0.8941], ["Ba", 0.8308, 0.4566, 0.7279], ["O", 0.3993, 0.5816, 0.4256], ["O", 0.126, 0.9911, 0.7993], ["O", 0.5652, 0.2947, 0.3247], ["Ta", 0.7823, 0.748, 0.7341], ["O", 0.7202, 0.8996, 0.2737], ["O", 0.2041, 0.723, 0.2608], ["Ta", 0.1541, 0.5345, 0.6688], ["O", 0.6453, 0.0266, 0.4023], ["O", 0.1512, 0.974, 0.4831], ["O", 0.6197, 0.7709, 0.3641], ["O", 0.9511, 0.6556, 0.4598], ["Ba", 0.5612, 0.4816, 0.3798], ["Ta", 0.6131, 0.4754, 0.6382], ["Ba", 0.693, 0.0201, 0.887], ["O", 0.8894, 0.9151, 0.7793], ["Ba", 0.6546, 0.9809, 0.7503], ["Ba", 0.5698, 0.3837, 0.2434], ["Ba", 0.3587, 0.7896, 0.3912], ["O", 0.4589, 0.4921, 0.6481], ["O", 0.5727, 0.5295, 0.477], ["O", 0.7259, 0.4202, 0.8914], ["Ba", 0.8646, 0.0534, 0.3533], ["O", 0.1989, 0.6475, 0.846], ["Ta", 0.0197, 0.8668, 0.5269], ["Ba", 0.256, 0.0849, 0.4053], ["O", 0.5043, 0.122, 0.221], ["O", 0.0948, 0.0101, 0.8892], ["O", 0.2138, 0.2435, 0.7719], ["Ta", 0.6909, 0.3094, 0.8381], ["Ta", 0.608, 0.2217, 0.651], ["O", 0.6938, 0.5789, 0.699], ["Ta", 0.7958, 0.2118, 0.5425], ["O", 0.5249, 0.3036, 0.6868], ["O", 0.2275, 0.8254, 0.684], ["Ta", 0.582, 0.7498, 0.3018], ["O", 0.5324, 0.3245, 0.5953], ["O", 0.8069, 0.2649, 0.3483], ["O", 0.7497, 0.4097, 0.642], ["Ba", 0.0048, 0.7842, 0.6421], ["Ta", 0.0666, 0.0843, 0.7504], ["O", 0.008, 0.7132, 0.5532], ["O", 0.6996, 0.1725, 0.6002], ["O", 0.6863, 0.1468, 0.8174], ["O", 0.862, 0.5765, 0.3663], ["O", 0.5432, 0.9109, 0.6628], ["O", 0.5418, 0.1604, 0.885], ["Ba", 0.75, 0.5078, 0.5272], ["O", 0.6465, 0.6817, 0.7792], ["Ba", 0.9982, 0.4877, 0.3034], ["O", 0.9343, 0.7243, 0.8462], ["Ba", 0.6654, 0.7967, 0.456], ["O", 0.9228, 0.1696, 0.5659], ["Ba", 0.1679, 0.6056, 0.5423], ["O", 0.7769, 0.8611, 0.6892], ["Ba", 0.4536, 0.4436, 0.745], ["O", 0.137, 0.8196, 0.3795], ["O", 0.9444, 0.2888, 0.8867], ["Ta", 0.3742, 0.691, 0.83], ["O", 0.4086, 0.7364, 0.2977], ["Ba", 0.6343, 0.602, 0.8684], ["O", 0.5799, 0.5921, 0.287], ["O", 0.0508, 0.2537, 0.4081], ["Ta", 0.961, 0.7321, 0.4016], ["O", 0.433, 0.9693, 0.469], ["O", 0.3246, 0.6671, 0.6466], ["Ta", 0.6049, 0.1005, 0.4553], ["Ba", 0.384, 0.0846, 0.5443], ["O", 0.3339, 0.8459, 0.5806], ["Ba", 0.8838, 0.1288, 0.6544], ["O", 0.6251, 0.2497, 0.4198], ["Ta", 0.6104, 0.171, 0.35], ["O", 0.04, 0.5571, 0.6315], ["O", 0.1338, 0.0904, 0.3277], ["O", 0.319, 0.3279, 0.4372], ["O", 0.8529, 0.8455, 0.5143], ["Ba", 0.2678, 0.251, 0.6249], ["Ba", 0.0717, 0.1796, 0.4951], ["Ba", 0.7387, 0.125, 0.235], ["O", 0.0955, 0.058, 0.6895], ["O", 0.759, 0.0939, 0.4877], ["Ba", 0.9118, 0.4041, 0.4256], ["O", 0.9061, 0.3873, 0.5236], ["O", 0.4169, 0.8182, 0.7836], ["O", 0.7149, 0.624, 0.6], ["O", 0.2928, 0.3887, 0.3458], ["Ta", 0.3893, 0.4753, 0.4913], ["O", 0.9504, 0.1543, 0.7461], ["O", 0.3143, 0.331, 0.5346], ["O", 0.8154, 0.3926, 0.2363], ["O", 0.8872, 0.8449, 0.4041], ["Ba", 0.1657, 0.7833, 0.771], ["Ba", 0.3216, 0.9925, 0.2831], ["Ba", 0.5574, 0.7294, 0.6057], ["O", 0.6995, 0.1906, 0.6979], ["O", 0.3483, 0.5295, 0.8076], ["O", 0.1486, 0.5272, 0.3824], ["Ta", 0.9599, 0.8926, 0.8408], ["O", 0.818, 0.8847, 0.8734], ["O", 0.4275, 0.0666, 0.6364], ["O", 0.092, 0.9866, 0.5767], ["Ta", 0.1939, 0.2547, 0.2993], ["O", 0.1271, 0.3637, 0.6565], ["O", 0.4236, 0.6274, 0.5275], ["H", 0.4679, 0.1103, 0.1901], ["H", 0.8526, 0.4298, 0.2062], ["H", 0.3256, 0.7254, 0.2789], ["H", 0.2043, 0.7102, 0.2276], ["H", 0.0585, 0.0096, 0.9195], ["H", 0.347, 0.4323, 0.9045], ["H", 0.5517, 0.2101, 0.9132], ["H", 0.9872, 0.2775, 0.9139]]}, "structure_after_r2scan": {"lattice_angstrom": [[11.46, 0.0, 0.0], [-5.73, 9.924, 0.0], [0.0, 0.0, 28.706]], "sites_fractional": [["Mo", 0.1272, 0.6941, 0.0607], ["Se", 0.7947, 0.3602, 0.0022], ["Se", 0.7923, 0.3598, 0.1182], ["Mo", 0.2937, 0.0267, 0.0604], ["Se", 0.9605, 0.6948, 0.0028], ["Se", 0.9596, 0.6928, 0.1185], ["Mo", 0.1283, 0.1949, 0.0619], ["Se", 0.7941, 0.8612, 0.0027], ["Se", 0.7936, 0.8605, 0.119], ["Mo", 0.2944, 0.5265, 0.0612], ["Se", 0.9615, 0.1936, 0.0036], ["Se", 0.9601, 0.1937, 0.1194], ["Mo", 0.4591, 0.859, 0.0608], ["Se", 0.1277, 0.5261, 0.0034], ["Se", 0.1271, 0.5273, 0.1189], ["Mo", 0.4589, 0.3617, 0.0597], ["Se", 0.1269, 0.0285, 0.0037], ["Se", 0.1279, 0.0265, 0.1191], ["Mo", 0.6274, 0.6948, 0.0606], ["Se", 0.2918, 0.36, 0.0024], ["Se", 0.2953, 0.3614, 0.1195], ["Mo", 0.794, 0.0267, 0.0611], ["Se", 0.46, 0.6928, 0.0026], ["Se", 0.4609, 0.6938, 0.119], ["Mo", 0.6269, 0.1951, 0.06], ["Se", 0.2936, 0.8598, 0.0025], ["Se", 0.2934, 0.8603, 0.1187], ["Mo", 0.7934, 0.5263, 0.0601], ["Se", 0.4591, 0.1948, 0.002], ["Se", 0.4601, 0.1963, 0.117], ["Mo", 0.9598, 0.8607, 0.061], ["Se", 0.6268, 0.528, 0.0021], ["Se", 0.6269, 0.527, 0.1179], ["Mo", 0.9596, 0.3599, 0.0611], ["Se", 0.6263, 0.0265, 0.0034], ["Se", 0.6262, 0.0277, 0.1182], ["O", 0.8748, 0.4145, 0.8136], ["O", 0.9511, 0.7246, 0.7323], ["O", 0.5114, 0.7514, 0.8812], ["O", 0.4327, 0.0309, 0.3715], ["O", 0.594, 0.0558, 0.3022], ["O", 0.3078, 0.2954, 0.2434], ["O", 0.6472, 0.2046, 0.5134], ["Ba", 0.0812, 0.3597, 0.8032], ["Ba", 0.3415, 0.1815, 0.8476], ["O", 0.4215, 0.3836, 0.9031], ["Ta", 0.2249, 0.4156, 0.4057], ["O", 0.0336, 0.259, 0.2802], ["O", 0.1271, 0.5326, 0.7348], ["O", 0.1971, 0.4317, 0.4753], ["Ta", 0.3805, 0.8682, 0.6421], ["O", 0.5834, 0.3383, 0.8035], ["Ba", 0.9832, 0.5398, 0.8927], ["Ba", 0.852, 0.4552, 0.7244], ["O", 0.4049, 0.5774, 0.4243], ["O", 0.1361, 0.9818, 0.7985], ["O", 0.5626, 0.287, 0.3274], ["Ta", 0.793, 0.7378, 0.7325], ["O", 0.7246, 0.8973, 0.2733], ["O", 0.2039, 0.6903, 0.2585], ["Ta", 0.1674, 0.5262, 0.6715], ["O", 0.6653, 0.0204, 0.4042], ["O", 0.1715, 0.969, 0.4769], ["O", 0.6362, 0.7647, 0.3637], ["O", 0.986, 0.6891, 0.4613], ["Ba", 0.5666, 0.4831, 0.3802], ["Ta", 0.618, 0.4649, 0.6373], ["Ba", 0.7007, 0.0107, 0.8868], ["O", 0.899, 0.9074, 0.7786], ["Ba", 0.6612, 0.9691, 0.7486], ["Ba", 0.5639, 0.3731, 0.2454], ["Ba", 0.3614, 0.7817, 0.3976], ["O", 0.4651, 0.4825, 0.6491], ["O", 0.5808, 0.5255, 0.475], ["O", 0.7332, 0.4137, 0.8904], ["Ba", 0.8757, 0.0491, 0.3524], ["O", 0.208, 0.6343, 0.8477], ["Ta", 0.0353, 0.8462, 0.5184], ["Ba", 0.2599, 0.0889, 0.398], ["O", 0.5046, 0.1125, 0.2205], ["O", 0.1015, 0.0121, 0.8868], ["O", 0.2215, 0.2356, 0.7734], ["Ta", 0.6985, 0.2997, 0.8372], ["Ta", 0.6185, 0.2133, 0.6512], ["O", 0.7045, 0.5692, 0.6983], ["Ta", 0.8126, 0.2092, 0.5439], ["O", 0.5332, 0.2939, 0.6865], ["O", 0.2365, 0.8192, 0.6829], ["Ta", 0.5891, 0.7474, 0.3024], ["O", 0.5383, 0.3189, 0.5936], ["O", 0.8114, 0.2646, 0.3479], ["O", 0.756, 0.4004, 0.6406], ["Ba", 0.0138, 0.7791, 0.6373], ["Ta", 0.0756, 0.0767, 0.7501], ["O", 0.0129, 0.6955, 0.5528], ["O", 0.715, 0.1657, 0.6011], ["O", 0.6908, 0.1356, 0.8176], ["O", 0.8636, 0.5749, 0.3724], ["O", 0.5486, 0.9003, 0.6627], ["O", 0.5531, 0.1561, 0.8865], ["Ba", 0.7514, 0.4941, 0.5277], ["O", 0.6595, 0.6712, 0.7787], ["Ba", 0.9994, 0.4874, 0.3062], ["O", 0.9464, 0.7181, 0.8462], ["Ba", 0.6792, 0.7958, 0.4566], ["O", 0.9463, 0.1751, 0.5668], ["Ba", 0.1739, 0.5884, 0.5474], ["O", 0.7853, 0.852, 0.6885], ["Ba", 0.4614, 0.4359, 0.7434], ["O", 0.1448, 0.8133, 0.3703], ["O", 0.9479, 0.2796, 0.888], ["Ta", 0.3847, 0.6783, 0.8339], ["O", 0.4144, 0.7381, 0.3028], ["Ba", 0.6416, 0.5889, 0.8661], ["O", 0.5846, 0.5911, 0.2853], ["O", 0.0568, 0.2484, 0.4078], ["Ta", 0.9786, 0.7407, 0.3998], ["O", 0.4555, 0.952, 0.4725], ["O", 0.3281, 0.6579, 0.6425], ["Ta", 0.6221, 0.0908, 0.4571], ["Ba", 0.3886, 0.0727, 0.5412], ["O", 0.3376, 0.8378, 0.5792], ["Ba", 0.8959, 0.1241, 0.655], ["O", 0.6381, 0.2404, 0.4214], ["Ta", 0.6158, 0.1694, 0.3524], ["O", 0.0375, 0.5395, 0.6403], ["O", 0.1524, 0.0983, 0.3173], ["O", 0.3292, 0.3256, 0.4335], ["O", 0.8756, 0.8453, 0.5106], ["Ba", 0.2753, 0.2408, 0.6216], ["Ba", 0.079, 0.1629, 0.4943], ["Ba", 0.7548, 0.1337, 0.24], ["O", 0.1047, 0.056, 0.6888], ["O", 0.7761, 0.0869, 0.4903], ["Ba", 0.9204, 0.3991, 0.4274], ["O", 0.9174, 0.3858, 0.5244], ["O", 0.4298, 0.8021, 0.7861], ["O", 0.7198, 0.6147, 0.5996], ["O", 0.2901, 0.3889, 0.3425], ["Ta", 0.3961, 0.47, 0.4897], ["O", 0.9588, 0.1462, 0.747], ["O", 0.3242, 0.3241, 0.5321], ["O", 0.8158, 0.3947, 0.2373], ["O", 0.9147, 0.8611, 0.4004], ["Ba", 0.1804, 0.7773, 0.7702], ["Ba", 0.3346, 0.953, 0.2863], ["Ba", 0.5654, 0.7222, 0.6058], ["O", 0.7103, 0.1835, 0.6984], ["O", 0.3694, 0.5159, 0.8164], ["O", 0.1517, 0.5233, 0.384], ["Ta", 0.9677, 0.8845, 0.8394], ["O", 0.8256, 0.8744, 0.873], ["O", 0.4389, 0.06, 0.6347], ["O", 0.1141, 0.9691, 0.5691], ["Ta", 0.196, 0.264, 0.293], ["O", 0.14, 0.3562, 0.6584], ["O", 0.4328, 0.6205, 0.527], ["H", 0.4587, 0.0973, 0.1911], ["H", 0.8602, 0.4464, 0.2098], ["H", 0.3289, 0.7011, 0.2827], ["H", 0.209, 0.6731, 0.2259], ["H", 0.0592, 0.007, 0.9163], ["H", 0.3617, 0.4201, 0.8995], ["H", 0.5636, 0.2141, 0.9126], ["H", 0.9977, 0.2676, 0.9129]]}, "definitions": "The barrier for holes is the channel's valence edge less the insulator's, and that for electrons is the insulator's conduction edge less the channel's. By our own rule, the glass's valence edge passes over one filled level for every 20 anions, which in oxides usually puts it 0.2 to 0.7 eV under the highest, and with nitrogen can put it further. Its conduction edge passes over up to as many empty levels that are spread over fewer than ten atoms.", "run_times": ["r²SCAN and HSE06 on the channel in our DFT code, 2 runs (3 to 12 atoms): 10 to 58 s each on 16 vCPUs (AMD EPYC).", "melt, quench and vibrations of the glass with PET-MAD, 6 runs (91 atoms): 1,327 to 1,896 s each on 4 vCPUs (AMD EPYC).", "r²SCAN relaxation of the glass in our DFT code, 6 runs (91 atoms): 195 to 1,430 s each on 16 vCPUs (AMD EPYC, Intel Xeon).", "levels of the glass in our DFT code, once with HSE06 and twice with dielectric-dependent PBE0, 6 runs (91 atoms): 225 to 419 s each on 16 vCPUs (AMD EPYC).", "melt and quench of the film with PET-MAD, 16 runs (129 atoms): 1,557 to 2,532 s each on 4 vCPUs (AMD EPYC).", "relaxation of the sheet on the film with PET-MAD and D3, 16 runs (165 atoms): 388 to 920 s each on 4 vCPUs (AMD EPYC).", "r²SCAN+rVV10 relaxation of the stack in our DFT code, 16 runs (165 atoms): 110 to 252 s each on 16 vCPUs (AMD EPYC, Intel Xeon)."]}